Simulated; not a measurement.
{"material": "A free film of rutile (P4₂/mnm) SnO2 with (110) faces, 6 layers of cations thick, in a 2×1 cell, at its crystal's own lattice, bare, doped with 1 × (2 Al for Sn and 1 O vacancy) in the cell", "series": ["A free film of rutile (P4₂/mnm) SnO2 with (110) faces, 6 layers of cations thick, in a 2×1 cell, at its crystal's own lattice, bare, doped with 1 × (a dopant's neutral group) in the cell. What changes is the dopant.", "A free film of a compound in the phase rutile (P4₂/mnm) with (110) faces, 6 layers of cations thick, in a 2×1 cell, at its crystal's own lattice, bare, doped with 1 × (2 Al for the host's cation and 1 O vacancy) in the cell. What changes is the compound."], "method": "Plane-wave PAW DFT in VASP 6.6.1, with static nuclei and a 600 eV cutoff, on a neutral periodic film of Sn22Al2O47 with 14 Å of vacuum and a dipole correction. It was cut from the crystal's r²SCAN+rVV10 structure (indexed on a cell of 4.748, 4.748 and 3.201 Å at 90.0°, 90.0° and 90.0°), with a face of 6.401 × 6.715 Å at 90.0°. Energies are on a 2×2 k-mesh that is shifted off Γ. Levels are on a 3×4 one with Γ, which can miss a band's edge, and so are HSE06's energies, as differences from r²SCAN+rVV10's. One-shot HSE06 is HSE06's energy and levels on r²SCAN+rVV10's orbitals, without self-consistency. There is no vibrational energy, substrate or electrode. The cell has 24 cation sites, 4 in each layer, so the dopants aren't dilute. At each depth the learned potential PET-MAD, with an electrostatic term of ours, searched their sites and surroundings, from the undoped film's r²SCAN+rVV10 structure. The dopants stay in the named layers of cations, or for an anion beside them, and anything that only balances their charge may lie about a layer further. The middle is only 2 layers under a face's, so it isn't the bulk. It is both central layers, which dopants may share, so the sign of the vacuum's step there can depend on which the search took. r²SCAN+rVV10 relaxed the lowest few, with every atom free and steps from PET-MAD, and the other functionals' values are single points on the lowest that keeps the phase, or failing that the lowest. For the solution energy the undoped film takes up 2 cations of corundum and gives off 2 cations of rutile SnO2. By our own mark, a doped film keeps its phase if the bonds of the half of its cations that lie furthest from the dopants are, as vectors, within 0.16 Å of the undoped film's on average.", "known_errors": ["r²SCAN+rVV10's segregation energies, against 4 estimated from annealed surfaces (Y in ZrO2 and Al2O3, Ca in MgO and Mg in Al2O3): 143% off on average (our mark is 50%), and 3 are too large in size; 4 of 4 have the right sign. This missed our marks. Their trends across dopants, and the solution energies, are unchecked.", "The crystals' ionisation energies in HSE06, one-shot or self-consistent, against 9 from photoemission on oxides and GaN: 7% off on average (our mark is 10%), and 3 are too large in size; the changes between them are 71% off (mark 50%), and 24 of 27 go the right way. This missed our marks.", "A search with twice the effort, from another seed, found a lower form, by over 0.05 eV a cell, in 3 of 35 of the dopants' depths that keep their phase. The largest gain was 1.05 eV a cell, or 70% of their mean solution energy.", "In PBEsol, Quantum ESPRESSO's energies for each area differ from VASP's by 1.1% on average, in 82 of our bare films.", "On average over the 16 of our bare SnO2 films that had both, one-shot HSE06 differs from self-consistent HSE06 by 1.1% in the energy for each area, +0.05 eV (+0.6%) in the ionisation energy and +0.01 eV (+0.5%) in the gap.", "A dopant's own empty level may be further off. One-shot gaps are wider than self-consistent ones by 10% in TiO2, 32% in CeO2, and within 5% of them in our other compounds that had both.", "A doped film often has several nearly tied forms, and which is lowest can change the vacuum's step by 1 eV, or as much as its whole size."], "thickness_at_the_crystal's_density_nm": 2.01, "segregation_energy_eV_per_Al": {"about": "The film's energy with the dopants there, over that with them in its middle.", "in the top layer": {"r²SCAN+rVV10": -0.313, "r²SCAN": -0.287, "PBEsol": -0.189, "LDA": -0.167, "one-shot HSE06": -0.3, "methods_agree_on_the_sign": "yes"}, "in the second layer": {"r²SCAN+rVV10": 0.101, "r²SCAN": 0.103, "PBEsol": 0.095, "LDA": 0.109, "one-shot HSE06": 0.123, "methods_agree_on_the_sign": "yes"}}, "about_the_edges": "Against the vacuum beside each face. The film's own edges are its last filled and first empty levels, wherever in the film they lie.", "the_undoped_film's_own_edges_eV": {"r²SCAN+rVV10": {"top": {"ionisation_energy": 7.78, "electron_affinity": 6.42}, "bottom": {"ionisation_energy": 7.77, "electron_affinity": 6.42}, "gap": 1.35}, "one-shot HSE06": {"top": {"ionisation_energy": 8.64, "electron_affinity": 6.25}, "bottom": {"ionisation_energy": 8.64, "electron_affinity": 6.25}, "gap": 2.39}}, "about_the_sites": "Coordinations are Hoppe's effective ones, with their weighted bond lengths, and charges are Bader's. A vacancy's place is the undoped film's O site that is left over when the others are paired with the doped film's anions. Those often move so that two or more sites share the vacancy, and another of them, a few Å away, could then as well have been given.", "with_the_dopants": {"in the top layer": {"search": "PET-MAD relaxed 797 starts, of which 0 left the phase, and r²SCAN+rVV10 relaxed 3. Of PET-MAD's starts, 1 came from the forms that like dopants or hosts take. The others ended +0.02 and +0.08 eV from this one.", "r²SCAN+rVV10_change_in_the_bonds_far_from_them_A": 0.01, "that_change_in_each_layer_from_the_top_A": [0.55, 0.03, 0.02, 0.01, 0.0, 0.0], "solution_energy_eV_per_Al": {"r²SCAN+rVV10": 0.824, "r²SCAN": 0.77, "PBEsol": 0.78, "LDA": 0.954, "one-shot HSE06": 0.74, "methods_agree_on_the_sign": "yes"}, "change_from_the_undoped_film_in_the_top's_vacuum_over_the_bottom's_eV": {"r²SCAN+rVV10": 0.05, "r²SCAN": 0.05, "PBEsol": 0.05, "LDA": 0.05}, "the_film's_own_edges_eV": {"r²SCAN+rVV10": {"top": {"ionisation_energy": 7.81, "electron_affinity": 6.42}, "bottom": {"ionisation_energy": 7.76, "electron_affinity": 6.37}, "gap": 1.4}, "one-shot HSE06": {"top": {"ionisation_energy": 8.68, "electron_affinity": 6.24}, "bottom": {"ionisation_energy": 8.62, "electron_affinity": 6.19}, "gap": 2.44}}, "r²SCAN+rVV10_sites": [{"what": "Al", "depth_under_the_top_layer_A": 0.24, "coordination": 3.8, "bond_A": 1.835, "bader_charge_e": 2.48}, {"what": "Al", "depth_under_the_top_layer_A": 0.24, "distances_to_those_before_A": [2.72], "coordination": 3.8, "bond_A": 1.835, "bader_charge_e": 2.48}, {"what": "O vacancy", "depth_under_the_top_layer_A": -0.21, "distances_to_those_before_A": [2.4, 2.4]}]}, "in the second layer": {"search": "PET-MAD relaxed 797 starts, of which 0 left the phase, and r²SCAN+rVV10 relaxed 1. Of PET-MAD's starts, 1 came from the forms that like dopants or hosts take.", "r²SCAN+rVV10_change_in_the_bonds_far_from_them_A": 0.01, "that_change_in_each_layer_from_the_top_A": [0.09, 0.55, 0.07, 0.01, 0.0, 0.01], "solution_energy_eV_per_Al": {"r²SCAN+rVV10": 1.238, "r²SCAN": 1.16, "PBEsol": 1.064, "LDA": 1.23, "one-shot HSE06": 1.163, "methods_agree_on_the_sign": "yes"}, "change_from_the_undoped_film_in_the_top's_vacuum_over_the_bottom's_eV": {"r²SCAN+rVV10": 0.05, "r²SCAN": 0.05, "PBEsol": 0.06, "LDA": 0.06}, "the_film's_own_edges_eV": {"r²SCAN+rVV10": {"top": {"ionisation_energy": 7.77, "electron_affinity": 6.45}, "bottom": {"ionisation_energy": 7.71, "electron_affinity": 6.39}, "gap": 1.32}, "one-shot HSE06": {"top": {"ionisation_energy": 8.62, "electron_affinity": 6.27}, "bottom": {"ionisation_energy": 8.57, "electron_affinity": 6.22}, "gap": 2.35}}, "r²SCAN+rVV10_sites": [{"what": "Al", "depth_under_the_top_layer_A": 3.16, "coordination": 4.9, "bond_A": 1.887, "bader_charge_e": 2.51}, {"what": "Al", "depth_under_the_top_layer_A": 3.35, "distances_to_those_before_A": [3.25], "coordination": 4.9, "bond_A": 1.887, "bader_charge_e": 2.51}, {"what": "O vacancy", "depth_under_the_top_layer_A": 3.19, "distances_to_those_before_A": [2.35, 2.39]}]}, "in the middle": {"search": "PET-MAD relaxed 798 starts, of which 0 left the phase, and r²SCAN+rVV10 relaxed 1. Of PET-MAD's starts, 2 came from the forms that like dopants or hosts take.", "r²SCAN+rVV10_change_in_the_bonds_far_from_them_A": 0.03, "that_change_in_each_layer_from_the_top_A": [0.02, 0.03, 0.06, 0.55, 0.07, 0.04], "solution_energy_eV_per_Al": {"r²SCAN+rVV10": 1.138, "r²SCAN": 1.057, "PBEsol": 0.969, "LDA": 1.121, "one-shot HSE06": 1.039, "methods_agree_on_the_sign": "yes"}, "change_from_the_undoped_film_in_the_top's_vacuum_over_the_bottom's_eV": {"r²SCAN+rVV10": -0.08, "r²SCAN": -0.08, "PBEsol": -0.08, "LDA": -0.08}, "the_film's_own_edges_eV": {"r²SCAN+rVV10": {"top": {"ionisation_energy": 7.69, "electron_affinity": 6.35}, "bottom": {"ionisation_energy": 7.77, "electron_affinity": 6.43}, "gap": 1.34}, "one-shot HSE06": {"top": {"ionisation_energy": 8.55, "electron_affinity": 6.17}, "bottom": {"ionisation_energy": 8.63, "electron_affinity": 6.25}, "gap": 2.38}}, "r²SCAN+rVV10_sites": [{"what": "Al", "depth_under_the_top_layer_A": 9.9, "coordination": 4.9, "bond_A": 1.876, "bader_charge_e": 2.51}, {"what": "Al", "depth_under_the_top_layer_A": 9.9, "distances_to_those_before_A": [2.75], "coordination": 4.9, "bond_A": 1.876, "bader_charge_e": 2.51}, {"what": "O vacancy", "depth_under_the_top_layer_A": 9.97, "distances_to_those_before_A": [2.37, 2.37]}]}}, "r²SCAN+rVV10_structure_with_the_dopants_in_the_top_layer": {"cell_A": [[6.401, 0.0, 0.0], [0.0, 6.715, 0.0], [0.0, 0.0, 33.4]], "fractional_positions": {"O": "0.5082 0.0172 0.7910; 0.9918 0.0172 0.7910; 0.7500 0.6188 0.7546; 0.2500 0.3531 0.7531; 0.2500 0.7132 0.7509; 0.9906 0.0026 0.7145; 0.5094 0.0026 0.7145; 0.0002 0.5018 0.6910; 0.4997 0.5018 0.6910; 0.2500 0.1960 0.6532; 0.2500 0.8057 0.6526; 0.7500 0.8052 0.6524; 0.7500 0.1978 0.6515; 0.9996 0.5009 0.6124; 0.5004 0.5009 0.6124; 0.4996 0.0008 0.5919; 0.0003 0.0008 0.5919; 0.2500 0.3066 0.5517; 0.2500 0.6949 0.5515; 0.7500 0.6951 0.5515; 0.7500 0.3066 0.5515; 0.9999 0.0009 0.5139; 0.5001 0.0009 0.5139; 0.0000 0.5003 0.4893; 0.4999 0.5003 0.4893; 0.2500 0.8064 0.4518; 0.7500 0.8063 0.4518; 0.2500 0.1943 0.4516; 0.7500 0.1943 0.4516; 0.0000 0.5003 0.4108; 0.5000 0.5003 0.4108; 0.0000 0.9994 0.3914; 0.5000 0.9994 0.3914; 0.2499 0.3032 0.3506; 0.7499 0.3032 0.3506; 0.2500 0.6956 0.3505; 0.7500 0.6956 0.3505; 0.0000 0.9993 0.3136; 0.5000 0.9993 0.3136; 0.9999 0.4985 0.2874; 0.4999 0.4985 0.2874; 0.2499 0.8125 0.2461; 0.7499 0.8125 0.2461; 0.2499 0.1838 0.2461; 0.7499 0.1838 0.2461; 0.9999 0.4977 0.2090; 0.4999 0.4977 0.2090", "Sn": "0.7500 0.9478 0.7570; 0.2500 0.0332 0.7566; 0.5007 0.0014 0.6537; 0.9993 0.0014 0.6537; 0.7500 0.5012 0.6513; 0.2500 0.5005 0.6506; 0.7500 0.0010 0.5531; 0.2500 0.0007 0.5530; 0.9999 0.5008 0.5507; 0.5001 0.5008 0.5507; 0.9999 0.0003 0.4528; 0.5000 0.0003 0.4528; 0.7500 0.5003 0.4498; 0.2500 0.5004 0.4498; 0.7500 0.9994 0.3534; 0.2500 0.9994 0.3534; 0.9999 0.4994 0.3482; 0.5000 0.4994 0.3482; 0.9999 0.9983 0.2541; 0.4999 0.9983 0.2541; 0.2499 0.4981 0.2439; 0.7499 0.4981 0.2439", "Al": "0.0372 0.5411 0.7426; 0.4628 0.5411 0.7426"}}, "run_times": ["a crystal's r²SCAN+rVV10 relaxation in VASP, with steps from PET-MAD, 2 runs (6 to 10 atoms): 398 to 414 s each on 16 vCPUs (AMD EPYC).", "a search of the faces with the learned potential PET-MAD, 4 runs (36 to 72 atoms): 105 to 244 s each on 16 vCPUs (Intel Xeon).", "a film's r²SCAN+rVV10 relaxation in VASP, with steps from PET-MAD (36 atoms): 1,744 s on 16 vCPUs (AMD EPYC).", "a film's r²SCAN+rVV10 relaxation in VASP, with steps from PET-MAD, 9 runs (71 to 72 atoms): 697 to 2,967 s each on 32 vCPUs (AMD EPYC, Intel Xeon).", "a search of the dopants' sites with the learned potential PET-MAD, 12 runs (71 atoms): 141 to 408 s each on 32 vCPUs (AMD EPYC, Intel Xeon).", "a search of the dopants' sites with the learned potential PET-MAD, 3 runs (71 atoms): 21 to 47 s each on 8 vCPUs (AMD EPYC, Intel Xeon).", "a film's single points in VASP, in r²SCAN+rVV10, r²SCAN, PBEsol and the LDA, with Bader's charges by critic2, 4 runs (71 to 72 atoms): 3,023 to 6,789 s each on 32 vCPUs (AMD EPYC, Intel Xeon).", "a film's one-shot HSE06 single point in VASP, after one in r²SCAN+rVV10, 4 runs (71 to 72 atoms): 4,022 to 5,152 s each on 32 vCPUs (AMD EPYC, Intel Xeon).", "a crystal's single points in VASP, in r²SCAN+rVV10, r²SCAN, PBEsol and the LDA, with Bader's charges by critic2 (12 atoms): 449 s on 8 vCPUs (AMD EPYC).", "a crystal's one-shot HSE06 single point in VASP, after one in r²SCAN+rVV10, 3 runs (6 to 12 atoms): 250 to 900 s each on 16 vCPUs (AMD EPYC, Intel Xeon).", "a crystal's single points in VASP, in r²SCAN+rVV10, r²SCAN, PBEsol and the LDA, with Bader's charges by critic2, 2 runs (6 to 10 atoms): 265 to 290 s each on 16 vCPUs (AMD EPYC, Intel Xeon)."]}